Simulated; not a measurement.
{"property": "hyperfine couplings of a paramagnetic defect, as ESR and ENDOR would see them", "host": "silicon", "formula": "Si", "defect": "Zn on a site of Si next to an interstitial Co", "symbol": "Zn_Si–Co_i", "charge": 0, "spin_S": "1/2", "method": "Every coupling is calculated by DFT, and not measured, in the plane-wave PAW program VASP 6.6.1 (a patched build), with the tensors as in Szász, Hornos, Marsman and Gali (Phys. Rev. B 88, 075202). Each is under its method's name: the screened hybrid HSE06; DD-PBE0, an unscreened hybrid with a share of 1/ε∞ = 0.089 of exact exchange (with ε∞ from HSE06 in our DFT code); the meta-GGA r²SCAN; or the GGA PBEsol. With less exact exchange a trapped carrier tends to spread further. The cell has 216 sites, on r²SCAN's lattice from our DFT code, with the Γ point alone, a cutoff of 400 eV and the PAW files Co_pv, Si_GW and Zn_GW. The starting structure and the spin came from an earlier search over sites, shapes and spins, in r²SCAN and HSE06 in our DFT code. HSE06 relaxed it at that spin, aiming at forces under 0.05 eV/Å. Each method was then made self-consistent at that one structure and spin, from HSE06's orbitals. To show the one k-point's error, which is probably smaller in the hybrids, PBEsol was also run on a 2×2×2 Monkhorst–Pack mesh. The contact term includes VASP's perturbative term for the core's polarisation at Co, which VASP finds with a GGA's potential in every method. It leaves out the frozen core's polarisation at Si and Zn. The calculation is scalar-relativistic, with no spin–orbit coupling, and so has no g shift and no orbital term. It has no vibrations either. Nuclear spins, moments and abundances are from EasySpin's table, after Stone (IAEA INDC(NDS)-0658 and 0650). For Zn the quadrupole moment is from Stone's later table (INDC(NDS)-0833).", "lab_check": "For transition-metal guests' own nuclei, the method missed its check against 28 measured couplings: HSE06's median error in a coupling's size was 39%, with 8 within 30%. DD-PBE0's was 39%, r²SCAN's 51% and PBEsol's 48%. Even the 16 d³ and d⁵ ions of V to Fe, which have little orbital moment, were all too small in size in HSE06, by 30 to 57%. The 5 d⁷ and d⁸ ions of Co, Ni and Cu, whose orbital term is left out, were all too large, by 15 to 216%. For nuclei other than transition-metal guests' own, the method passed its check against 73 measured couplings of 45 centres: HSE06's median error in a coupling's size was 7%, with 65 within 30%. DD-PBE0's was 7%, r²SCAN's 10% and PBEsol's 19%. HSE06's median error in 16 measured quadrupole couplings' sizes was 8%, and 58 of 71 centres had the point group of their source's model. Signs weren't checked, and many of the measured values were read from abstracts or from others' tables. Another 8 measured centres have no finished calculation.", "known_error": "In tests in HSE06 on a few centres, the largest coupling of the atom with the most spin changed by up to 7% in a cell twice as large (5 centres, in SiC, AlN, Si₃N₄ and HfO₂), by up to 3% with a higher cutoff and finer grids (9 centres), and by under 1% when relaxed further (10). In the first two of those tests, weaker couplings changed by up to 11% and 6%. All of those were at the Γ point. For five more centres in smaller cells of InGaZnO₄, In₂O₃ and ZnO, three of them at a mean-value point, the higher cutoff and finer grids changed none by over 4%. In narrower gaps the spin reaches further, and the errors are larger: for Se⁺ in Si, in PBEsol, 512 sites on a mesh changed the nearest Si's coupling by about 20%, and a weaker one by over a factor of two. Each PAW file was tested on a few small radicals or free ions, against all-electron X2C in PySCF in the same functional, with the coupling's operator by our own code. Each isotope below has VASP's error in a for the worst test with s-like spin, and for the worst with pure p or d spin, whose a comes from polarisation alone, where there was such a test. Those errors are percentages of the all-electron HSE06 value, and a positive one lies on the side away from zero. With p or d spin, much of r²SCAN's and PBEsol's difference from HSE06 in a is this error in the core's treatment, so b and the atoms' spins compare the functionals more fairly. The field gradients weren't tested in that way. Quadrupole couplings of B, Zn, Ga, Ge and In may be somewhat off. Searching 61 defects again, with three times the random moves, found a lower state at 7 of their 183 stable charges (4%).", "definitions": "Couplings are for H = S·A·I, with the state's whole spin S, and include the sign of the isotope's magnetic moment. The isotropic part a is the contact term. The axial part b is half of the dipolar principal value of largest size, so an axial tensor has a + 2b along its axis and a − b across it. At g = 2, 28.0 MHz splits a line by 1 mT. Vzz is the electric field gradient's principal value of largest size, and η is |Vxx − Vyy|/|Vzz|. In the methods other than HSE06, b and Vzz are from the principal values whose axes lie nearest to HSE06's. An atom's spin is the net spin, in electrons, of all the space that is nearer to it than to any other atom, so a vacancy's is shared among its neighbours. The parts by angular momentum are those within its PAW sphere, which misses much of a diffuse orbital and can take in some of a neighbour's. Places are in Å from the defect's middle. They and the axes are in the Cartesian frame of the primitive cell below. A small v is a vacancy.", "notes": ["Another state, with S = 3/2, was relaxed too, and in HSE06 lies 0.07 eV above this one, which is too close to tell which is the ground state.", "In HSE06 the opposed spins add to -0.57, with up to -0.25 on one atom. If that is a further unpaired electron, and not just polarisation, one determinant isn't a pure spin state, and these couplings lack the projection on to one, which can change them by a third or more.", "Spin lies in the d shell of Co. Except in high-spin d⁵ and octahedral d³, the missing orbital term can change its couplings by up to a factor of three, or even their sign."], "structure_in_HSE06": {"in_words": "One Co lies between the sites, with 1 Zn at 2.40 Å and 9 Si at 2.46 to 2.84 Å. One Zn lies on a 4-fold site of Si, with 4 Si at 2.29 to 2.60 Å and 1 Co at 2.40 Å. Those two atoms are 2.40 Å apart.", "atoms_as_element_x_y_z_spin": ["Co 0.72 0.63 -0.72 1.71", "Zn -0.72 -0.63 0.72 -0.06", "Si -1.99 -2.05 2.00 0.00", "Si -1.92 0.77 -0.87 -0.04", "Si 0.88 0.76 1.92 -0.04", "Si 2.22 -0.62 -2.21 0.00", "Si 2.21 2.17 0.62 0.01", "Si -0.62 2.17 -2.21 0.01", "Si 0.87 -1.95 -0.86 -0.25", "Si 3.54 0.77 -0.79 -0.01", "Si 0.79 0.77 -3.53 -0.01", "Si 0.79 3.47 -0.79 0.00"]}, "spin_on_all_atoms_by_element": {"HSE06": {"Co": 1.71, "Si": -0.65, "Zn": -0.06}, "DD-PBE0": {"Co": 1.39, "Si": -0.38, "Zn": -0.01}, "r²SCAN": {"Co": 1.47, "Si": -0.46, "Zn": -0.01}, "PBEsol": {"Co": 0.93, "Si": 0.02, "Zn": 0.05}, "PBEsol on the mesh": {"Co": 0.94, "Si": 0.02, "Zn": 0.03}}, "isotopes": {"⁵⁹Co": {"I": "7/2", "γ/2π_MHz/T": 10.077, "Q_barn": 0.42, "natural_abundance_percent": 100.0, "tests_on_radicals": {"with pure d spin": {"all_electron_a_in_HSE06_MHz": -307, "VASP's_error_percent": {"HSE06": 6, "r²SCAN": 34, "PBEsol": 7}}}}, "⁶⁷Zn": {"I": "5/2", "γ/2π_MHz/T": 2.669, "Q_barn": 0.122, "natural_abundance_percent": 4.1, "tests_on_radicals": {"with s-like spin": {"all_electron_a_in_HSE06_MHz": 577, "VASP's_error_percent": {"HSE06": -2, "r²SCAN": -1, "PBEsol": 0}}, "VASP's_error_in_b_in_HSE06_percent": 3}}, "²⁹Si": {"I": "1/2", "γ/2π_MHz/T": -8.465, "natural_abundance_percent": 4.6832, "tests_on_radicals": {"with s-like spin": {"all_electron_a_in_HSE06_MHz": -416, "VASP's_error_percent": {"HSE06": 1, "r²SCAN": -5, "PBEsol": 2}}, "with pure p spin": {"all_electron_a_in_HSE06_MHz": -145, "VASP's_error_percent": {"HSE06": 3, "r²SCAN": -15, "PBEsol": 8}}, "VASP's_error_in_b_in_HSE06_percent": -1}}}, "about_the_shells": "No symmetry was imposed on the runs. The approximate point group has those of the crystal's operations that keep the nearby atoms within 0.07 Å (0.2 Å in a flexible network, if its bonds match), and the main spins and their couplings within 15%, in HSE06 or on a mesh if one was run. Spins and tensors are averaged over it, since the supercell and its k-point often have less symmetry than the defect. Where they split like nuclei by more than that, the group found is too low. A shell is the nuclei of one element that lie about as far from the defect's middle and whose principal values match within about 5% of the largest, by symmetry or by chance. Its values are their mean, and its place, neighbours and axis are those of one of them. Only the defect's own atoms, those with the most spin and the most strongly coupled are given, and none that lies nearly as close to the defect's image in the next cell. The values are for one frozen structure, whose spin can be gathered on fewer atoms than ESR finds. A real centre that hops or tunnels between like distortions shows their average, and one on another of the host's sites may differ.", "approximate_point_group": "Cs", "shells": [{"nucleus": "⁵⁹Co", "count": 1, "role": "the defect's own and the one with the most spin in HSE06", "place_Å": "0.72 0.63 -0.72", "neighbours": "1 Zn at 2.40 Å and 9 Si at 2.46 to 2.84 Å", "spin_on_each_atom": {"HSE06": 1.71, "DD-PBE0": 1.388, "r²SCAN": 1.471, "PBEsol": 0.93, "PBEsol on the mesh": 0.945}, "spin_in_its_sphere_in_HSE06": {"s": 0.011, "p": 0.008, "d": 1.701}, "isotropic_a_MHz": {"HSE06": -191, "DD-PBE0": -176, "r²SCAN": -143, "PBEsol": -132, "PBEsol on the mesh": -125}, "core's_part_of_a_in_HSE06_MHz": -435, "axial_b_MHz": {"HSE06": -22.9, "DD-PBE0": -32.7, "r²SCAN": -23.7, "PBEsol": -50.7, "PBEsol on the mesh": -52.3}, "principal_values_in_HSE06_MHz": [-237, -170, -166], "axis_of_b_in_HSE06": "-0.36 0.86 0.36", "quadrupole_coupling_eQVzz/h_MHz": {"HSE06": 14.3, "DD-PBE0": 18.4, "r²SCAN": 11.6, "PBEsol": 23.7, "PBEsol on the mesh": 28.4}, "η_in_HSE06": 0.61}, {"nucleus": "⁶⁷Zn", "count": 1, "role": "the defect's own", "place_Å": "-0.72 -0.63 0.72", "from_the_nearest_atom_with_the_most_spin_Å": 2.4, "neighbours": "4 Si at 2.29 to 2.60 Å and 1 Co at 2.40 Å", "spin_on_each_atom": {"HSE06": -0.056, "DD-PBE0": -0.006, "r²SCAN": -0.008, "PBEsol": 0.047, "PBEsol on the mesh": 0.032}, "spin_in_its_sphere_in_HSE06": {"s": -0.001, "p": -0.02, "d": -0.011}, "isotropic_a_MHz": {"PBEsol": -8.75, "PBEsol on the mesh": -6.56}, "axial_b_MHz": {"HSE06": -6.67, "DD-PBE0": -4.97, "r²SCAN": -4.99, "PBEsol": -3.4, "PBEsol on the mesh": -3.02}, "principal_values_in_HSE06_MHz": [-13.9, 8.42, 3.73], "axis_of_b_in_HSE06": "-0.47 0.75 0.47", "quadrupole_coupling_eQVzz/h_MHz": {"HSE06": 32.0, "DD-PBE0": 30.8, "r²SCAN": 30.0, "PBEsol": 29.7, "PBEsol on the mesh": 29.1}, "η_in_HSE06": 0.93}, {"nucleus": "²⁹Si", "count": 1, "place_Å": "0.87 -1.95 -0.86", "from_the_nearest_atom_with_the_most_spin_Å": 2.59, "neighbours": "3 Si at 2.33 to 2.35 Å, 1 Co at 2.59 Å and 1 Zn at 2.60 Å", "spin_on_each_atom": {"HSE06": -0.245, "DD-PBE0": -0.155, "r²SCAN": -0.167, "PBEsol": -0.054, "PBEsol on the mesh": -0.059}, "spin_in_its_sphere_in_HSE06": {"s": -0.009, "p": -0.103}, "isotropic_a_MHz": {"HSE06": 65.8, "DD-PBE0": 25.5, "r²SCAN": 41.7, "PBEsol": 4.13, "PBEsol on the mesh": 4.09}, "axial_b_MHz": {"HSE06": 31.5, "DD-PBE0": 20.2, "r²SCAN": 21.6, "PBEsol": 7.16, "PBEsol on the mesh": 7.45}, "principal_values_in_HSE06_MHz": [129, 35.1, 33.5], "axis_of_b_in_HSE06": "-0.56 0.61 0.56"}, {"nucleus": "²⁹Si", "count": 1, "place_Å": "3.57 -1.98 -3.57", "from_the_nearest_atom_with_the_most_spin_Å": 4.8, "neighbours": "4 Si at 2.34 to 2.36 Å", "spin_on_each_atom": {"HSE06": -0.038, "DD-PBE0": -0.029, "r²SCAN": -0.032, "PBEsol": -0.013, "PBEsol on the mesh": -0.013}, "spin_in_its_sphere_in_HSE06": {"s": -0.002, "p": -0.017, "d": -0.001}, "isotropic_a_MHz": {"HSE06": 19.1, "DD-PBE0": 14.1, "r²SCAN": 19.8, "PBEsol": 7.78, "PBEsol on the mesh": 7.1}, "axial_b_MHz": {"HSE06": 5.43, "DD-PBE0": 4.04, "r²SCAN": 4.39, "PBEsol": 1.67, "PBEsol on the mesh": 1.69}, "principal_values_in_HSE06_MHz": [30.0, 13.9, 13.5], "axis_of_b_in_HSE06": "0.58 -0.57 -0.58"}, {"nucleus": "²⁹Si", "count": 2, "place_Å": "3.54 0.77 -0.79", "from_the_nearest_atom_with_the_most_spin_Å": 2.81, "spin_on_each_atom": {"HSE06": -0.008, "DD-PBE0": -0.003, "r²SCAN": -0.008, "PBEsol": 0.002, "PBEsol on the mesh": 0.004}, "spin_in_its_sphere_in_HSE06": {"s": 0.002, "p": -0.006, "d": 0.002}, "isotropic_a_MHz": {"HSE06": -21.8, "DD-PBE0": -23.0, "r²SCAN": -20.7, "PBEsol": -17.7, "PBEsol on the mesh": -21.0}, "axial_b_MHz": {"HSE06": 1.98, "DD-PBE0": 2.23, "r²SCAN": 2.46, "PBEsol": 1.73, "PBEsol on the mesh": 1.64}, "principal_values_in_HSE06_MHz": [-25.6, -22.0, -17.9]}, {"nucleus": "²⁹Si", "count": 1, "place_Å": "2.22 -0.62 -2.21", "from_the_nearest_atom_with_the_most_spin_Å": 2.46, "neighbours": "4 Si at 2.33 to 2.39 Å and 1 Co at 2.46 Å", "spin_on_each_atom": {"HSE06": 0.001, "DD-PBE0": 0.002, "r²SCAN": 0.008, "PBEsol": 0.004, "PBEsol on the mesh": 0.004}, "spin_in_its_sphere_in_HSE06": {"s": 0.002, "p": 0.011, "d": -0.007}, "isotropic_a_MHz": {"HSE06": -21.8, "DD-PBE0": -14.5, "r²SCAN": -24.3, "PBEsol": -5.05, "PBEsol on the mesh": -5.51}, "axial_b_MHz": {"HSE06": 2.61, "DD-PBE0": 2.94, "r²SCAN": 3.27, "PBEsol": 2.13, "PBEsol on the mesh": 1.95}, "principal_values_in_HSE06_MHz": [-24.7, -24.1, -16.6], "axis_of_b_in_HSE06": "0.62 -0.47 -0.62"}, {"nucleus": "²⁹Si", "count": 2, "place_Å": "0.88 0.76 1.92", "from_the_nearest_atom_with_the_most_spin_Å": 2.64, "neighbours": "3 Si at 2.33 to 2.37 Å, 1 Zn at 2.44 Å and 1 Co at 2.64 Å", "spin_on_each_atom": {"HSE06": -0.038, "DD-PBE0": 0.0, "r²SCAN": -0.006, "PBEsol": 0.044, "PBEsol on the mesh": 0.03}, "spin_in_its_sphere_in_HSE06": {"s": 0.002, "p": -0.018}, "isotropic_a_MHz": {"HSE06": -16.8, "DD-PBE0": -37.3, "r²SCAN": -32.0, "PBEsol": -45.3, "PBEsol on the mesh": -44.8}, "axial_b_MHz": {"PBEsol": -6.91, "PBEsol on the mesh": -4.5}, "principal_values_in_HSE06_MHz": [-22.8, -20.7, -7.01], "axis_of_b_in_HSE06": "0.15 0.70 0.70"}, {"nucleus": "²⁹Si", "count": 1, "place_Å": "0.79 3.47 -0.79", "from_the_nearest_atom_with_the_most_spin_Å": 2.84, "neighbours": "4 Si at 2.36 to 2.39 Å and 1 Co at 2.84 Å", "spin_on_each_atom": {"HSE06": -0.004, "DD-PBE0": 0.001, "r²SCAN": -0.002, "PBEsol": 0.002, "PBEsol on the mesh": 0.002}, "spin_in_its_sphere_in_HSE06": {"s": 0.002, "p": -0.004, "d": 0.002}, "isotropic_a_MHz": {"HSE06": -19.2, "DD-PBE0": -19.7, "r²SCAN": -19.9, "PBEsol": -12.2, "PBEsol on the mesh": -13.3}, "axial_b_MHz": {"HSE06": -1.12, "DD-PBE0": -1.69, "r²SCAN": -1.67, "PBEsol": -1.32, "PBEsol on the mesh": -1.26}, "principal_values_in_HSE06_MHz": [-21.4, -18.5, -17.5], "axis_of_b_in_HSE06": "-0.15 0.98 0.15"}], "agreement_between_methods": {"about": "Each is against HSE06. The overlap is 1 − Σ|s − s′|/Σ(|s| + |s′|) over all atoms, and is 1 where their spins are the same. The counts and the mean are over the shells above that have a principal value of 5 MHz or more in HSE06, and the mean is of the changes' sizes, in the principal value whose axis lies nearest to that of HSE06's largest.", "DD-PBE0": {"overlap_of_the_atoms'_spins": 0.84, "shells_with_the_same_sign_of_a": "8 of 8", "same_strongest_shell": true, "mean_change_in_the_largest_principal_value_percent": 29}, "r²SCAN": {"overlap_of_the_atoms'_spins": 0.87, "shells_with_the_same_sign_of_a": "8 of 8", "same_strongest_shell": true, "mean_change_in_the_largest_principal_value_percent": 19}, "PBEsol": {"overlap_of_the_atoms'_spins": 0.6, "shells_with_the_same_sign_of_a": "8 of 8", "same_strongest_shell": true, "mean_change_in_the_largest_principal_value_percent": 42}}, "host_crystal": {"space_group": "Fd-3m", "primitive_cell_Å": ["0.0000 2.7221 -2.7221", "-2.7221 -2.7221 0.0000", "0.0000 2.7221 2.7221"], "supercell_matrix": [[-3, -6, -3], [-3, 0, 3], [-3, 0, -3]], "nearest_image_Å": 16.3}, "run_times": ["a rough start in PBEsol or PBEsol+U, an HSE06 relaxation, and the couplings in HSE06 and then in the three other methods, and in PBEsol on a mesh, in VASP (217 atoms): 9,219 s on 32 vCPUs (AMD EPYC).", "a rough start in PBEsol or PBEsol+U and an HSE06 relaxation of the other state, in VASP (217 atoms): 5,447 s on 32 vCPUs (AMD EPYC)."]}